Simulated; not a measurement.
{"formula": "Mg2Cu", "space_group": "Fddd", "property": "relaxed structure and ground state", "method": {"name": "r²SCAN+D3", "program": "dft", "in_general": "The crystal is relaxed with density functional theory in a plane-wave PAW code, using r²SCAN+D3, with spin. That is r²SCAN, a meta-GGA functional, with the D3(BJ) correction for dispersion forces. DFT starts from a learned potential's guess (PET-MAD or PET-OMat) where that lies near the starting structure, and from the starting structure too where the guess goes far. A few collinear magnetic orders are tried wherever a moment survives, and the relaxation keeps the starting symmetry unless such an order lowers it. All this is at 0 K, for perfectly ordered crystals, without zero-point energy, spin–orbit coupling or a Hubbard U. D3 adds an attraction between pairs of atoms, whose strength goes by their elements and their numbers of neighbours. It is used with Becke–Johnson damping and without its three-body term. D4 has one, but its pair terms differ too, since they depend on charges and have other fitted numbers. In the binding between layers, chains or molecules, that difference outweighed the triples in about half of 38 crystals that we compared. For some elements the pairs' strength can change abruptly with the number of neighbours, which put steps of up to 75 meV per atom in the energies of their measured crystals as we scaled the cells. Such steps turned up with Cr, Mn, Fe, Co, Ni, Ge, Mo, Tc, Ru, Pd, In, Sn, W, Re, Tl and Pb, though seldom with some of them."}, "structure": {"origin_choice": 2, "cell": {"a": 5.174, "b": 8.88, "c": 18.044}, "sites": [["Mg", "16f", 0.125, 0.2911, 0.125], ["Mg", "16g", 0.125, 0.125, 0.5417], ["Cu", "16g", 0.125, 0.125, 0.2515]], "relaxed_in": "r²SCAN+D3", "starting_structure": "a measured one from the Crystallography Open Database", "before_relaxation": {"space_group": "Fddd", "origin_choice": 2, "cell": {"a": 5.284, "b": 9.07, "c": 18.25}, "sites": [["Mg", "16f", 0.125, 0.286, 0.125], ["Mg", "16g", 0.125, 0.125, 0.536], ["Cu", "16g", 0.125, 0.125, 0.253]]}}, "values": {"volume_Å3_per_atom": 17.27, "density_g_per_cm3": 3.59, "formation_energy_eV_per_atom": -0.086, "band_gap_eV": 0.0, "magnetic_order": "none"}, "measured": ["Measured at an unlisted temperature: a = 5.284 Å, b = 9.070 Å and c = 18.250 Å (Zeitschrift für Metallkunde 42, 321, 1951; COD 1525235). The relaxed volume is 5.2% smaller. In the measured cell, the relaxed fractional coordinates put every atom within 0.11 Å of its measured place."], "notes_on_the_results": {"notes": ["Relaxed Mg₂Cu: space group Fddd, 12 atoms in the primitive cell, 17.27 Å³ per atom, 3.59 g/cm³", "Neighbours: Mg1 has 4 Cu (2 at 2.68 and 2 at 2.72 Å) and 11 Mg at 2.95 to 3.36 Å. Mg2 has 4 Cu (2 at 2.67 and 2 at 2.70 Å) and 11 Mg at 2.98 to 3.36 Å. Cu has 2 Cu at 2.57 Å and 8 Mg at 2.67 to 2.72 Å.", "Formation energy: −0.086 eV per atom, from hcp Mg (space group P6_3/mmc) and fcc Cu (space group Fm-3m).", "Magnetism: no moments. No lower state came from starting with parallel spins.", "Band gap (r²SCAN+D3): none, so it is a metal. Its electrons could fill whole bands, but these overlap the next by at least 1.50 eV. The density of states at the Fermi level, averaged over about 0.1 eV, is 0.27 per eV per atom."]}, "run_times": {"this_calculation": ["r²SCAN+D3 single point, 4 runs (12 atoms): from 10 s (189 k-points, light settings) to 27 s (189 k-points, spin-polarised, light settings) on 4 vCPUs, summing to 68 s.", "r²SCAN+D3 single point (12 atoms, 448 k-points): 12 s on 16 vCPUs (Intel Xeon).", "r²SCAN+D3 relaxation, 2 runs (12 atoms): 8 s (192 k-points, 5 steps) and 8 s (448 k-points, 4 steps) on 16 vCPUs (AMD EPYC).", "r²SCAN+D3 single point with band energies (12 atoms, 256 k-points, bands at 184 k-points): 19 s on 16 vCPUs (Intel Xeon).", "s-dftd3, D3 dispersion energies at several volumes (12 atoms): 1 s on 4 vCPUs (AMD EPYC).", "Together these used 17 vCPU-minutes."]}}